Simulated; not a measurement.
{"formula": "PuReB2", "space_group": "Pnma", "property": "Bader charges", "method": {"name": "r²SCAN, with Bader's analysis of the density", "program": "our DFT code", "known_error": "In our tests on over 100 crystals, our DFT code's and VASP's mean charges of an element differed by 0.01 e in the median, and by about 0.3 e at most, in perchlorates, where our DFT code's match a calculation with all the electrons."}, "notes": ["A Bader charge is not an oxidation state: in a salt it's usually smaller, and in an alloy it also counts how the atoms share the space.", "Our own script averages the atoms' charges, and gives any maximum of the density on a bond between two like atoms of a non-metal or metalloid to those atoms.", "Electrons between the atoms, as in an electride, count as an atom's unless the density has a maximum there.", "The values leave out spin–orbit coupling.", "The remaining notes are on the crystal's structure and ground state.", "A partly filled 5f shell has several states in r²SCAN, and a calculation can end in one that is up to 0.1 eV per atom above the lowest, with another gap and another ranking of the magnetic orders. In our tests, r²SCAN's volumes for metals with moments on plutonium ran from 6% too small to 10% too large.", "The ground state's moments on plutonium are the spins alone, without the orbital moments that spin–orbit coupling brings. The real moments on plutonium, and their order, may be quite different, and in many such metals they vanish.", "DFT can miss strong correlation in the 5f bands of plutonium, so the real states at the Fermi level may be quite different.", "r²SCAN can give a metal moments that are too large, or that the real one lacks, and can choose the wrong order."], "caution": "The crystal's structure or ground state is in some doubt; see the notes after the results.", "structure": {"cell": {"a": 5.897, "b": 5.326, "c": 6.475}, "sites": [["Pu", "4c", 0.0058, 0.25, 0.157], ["Re", "4c", 0.1816, 0.25, 0.6897], ["B", "8d", 0.1302, 0.5787, 0.4635]], "relaxed_in": "r²SCAN", "starting_structure": "a calculated one from the Materials Project"}, "values": {"mean_charges_e": {"Pu": 1.31, "Re": -0.01, "B": -0.65}, "mean_basin_volumes_Å3": {"Pu": 17.2, "Re": 16.3, "B": 8.7}}, "ground_state": {"method": "r²SCAN", "program": "our DFT code", "energy_above_hull_meV_per_atom": 31, "magnetic_order": "antiferromagnetic"}, "notes_on_the_results": {"notes": ["The remaining notes are on the crystal's structure and ground state.", "In its magnetic order, a distortion strains the crystal by up to 0.3% and shifts atoms by up to 0.02 Å, which is averaged out in the structure that is given."]}, "run_times": {"this_property": ["Our DFT code, r²SCAN single point with Bader charges (32 atoms, 224 k-points, spin-polarised): 4.8 min on 16 vCPUs (AMD EPYC)."]}}